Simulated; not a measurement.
{"formula": "NaSCN·2H2O", "space_group": "P-1", "property": "refractive index and optical absorption", "method": {"name": "r²SCAN+rVV10 by independent particles, moved to HSE06's gap, without excitons, local fields, phonons or spin–orbit coupling", "program": "dft", "known_error": "In our tests on 54 crystals with direct gaps over 1.2 eV, it missed the refractive index measured below the gap by 3% on average, while Abbe numbers were about a quarter too high, and absorption near the edge was often only half the measured."}, "notes": ["Local fields would lower the index and the absorption most for light polarised perpendicular to its layers. In our tests on four layered semiconductors, that index less the one within the layers was 0.2 to 0.6 too high, so a large birefringence may be half the real one, and a small one many times too small or of the wrong sign.", "Coordinates of k are in the reciprocal axes of the conventional cell.", "The remaining notes are on the crystal's structure and ground state.", "The gap in r²SCAN+rVV10 is typically 20 to 30% too narrow, by our tests."], "values": {"refractive_index_at_long_wavelengths": 1.65, "electronic_permittivity": 2.72, "refractive_index_at_589_nm": 1.68, "refractive_index_at_589_nm_by_polarisation": {"at 31° from b": 1.53, "at 24° from a": 1.54, "at 34° from c": 1.94}, "birefringence_at_long_wavelengths": 0.365, "birefringence_at_589_nm": 0.405, "abbe_number": 30, "onset_of_direct_absorption_at_1_per_μm_eV": 5.81, "onset_above_band_gap_eV": 0.17, "onset_of_direct_absorption_at_10_per_μm_eV": 5.94, "direct_absorption_at_589_nm_per_μm": 0, "efficiency_of_an_ideal_solar_cell_0.5_μm_thick_by_direct_absorption_percent": 0.0}, "structure": {"cell": {"a": 6.576, "b": 6.618, "c": 11.693, "alpha": 98.12, "beta": 91.23, "gamma": 103.57}, "sites": [["Na", "2i", 0.0682, 0.1058, 0.1503], ["Na", "2i", 0.2262, 0.4021, 0.4384], ["C", "2i", 0.1057, 0.4788, 0.7142], ["C", "2i", 0.4794, 0.9129, 0.2358], ["O", "2i", 0.0204, 0.0583, 0.3486], ["O", "2i", 0.1784, 0.1752, 0.963], ["O", "2i", 0.3308, 0.3943, 0.2415], ["O", "2i", 0.4869, 0.7198, 0.4984], ["N", "2i", 0.0377, 0.3945, 0.6212], ["N", "2i", 0.4178, 0.0195, 0.6774], ["H", "2i", 0.0409, 0.9266, 0.3687], ["H", "2i", 0.1318, 0.9606, 0.6504], ["H", "2i", 0.172, 0.3056, 0.9346], ["H", "2i", 0.3138, 0.5117, 0.2036], ["H", "2i", 0.3246, 0.1701, 0.9565], ["H", "2i", 0.4521, 0.8185, 0.5609], ["H", "2i", 0.4807, 0.1983, 0.5648], ["H", "2i", 0.4708, 0.3801, 0.2219], ["S", "2i", 0.2001, 0.598, 0.8434], ["S", "2i", 0.3392, 0.8143, 0.1159]], "relaxed_in": "r²SCAN+rVV10", "starting_structure": "a calculated one from the Materials Cloud three-dimensional crystals database, as copied in the data set Massive Atomic Diversity"}, "ground_state": {"method": "r²SCAN+rVV10", "program": "dft", "energy_above_hull_meV_per_atom": 90, "magnetic_order": "none"}, "notes_on_the_results": {"notes": ["Every transition is moved up by 0.82 eV, which makes the least direct gap 5.80 eV, as in HSE06. The band gap in HSE06 is 5.64 eV, and without phonons nothing is absorbed between the two.", "The transition across r²SCAN+rVV10's least direct gap, at a point near k = (0.12, 0.14, −0.17), is weak: its Kane energy 2|p|²/m is 0.32 eV, as a mean over polarisations. The first transition at that point whose mean Kane energy is 1 eV or more lies 0.53 eV higher.", "Some polarisation reaches 1 per μm at 5.80 eV, and at 5.99 eV all of them do, a spread of 0.19 eV. The first polarisation lies at 46° from c and the last at 18° from b, 84° apart.", "Up to 13 eV, the mean ε₂, smoothed by 0.1 eV, has peaks of 7.2 at 6.4 eV and 3.1 at 12.1 eV.", "The onsets share the error of HSE06's gap. In our tests on crystals other than halides to which it gave 4 to 6 eV, HSE06 missed 14 measured band gaps by 0.4 eV on average, nearly always too narrow, and 28 edges of absorption by as much, either way."]}, "run_times": {"this_property": ["HSE06 single point with band energies (40 atoms, 12 k-points, bands at 9 k-points): 27 s on 16 vCPUs (AMD EPYC).", "r²SCAN+rVV10 single point with independent-particle optics (40 atoms, 40 k-points, 20-point k-mesh for the optics, 190 bands, k·p interpolation between the k-points): 41 s on 16 vCPUs (AMD EPYC).", "r²SCAN+rVV10 single point with independent-particle optics (40 atoms, 40 k-points, 1 k-point for the optics, 71 empty bands): 23 s on 16 vCPUs (AMD EPYC).", "Together these used 24 vCPU-minutes."]}}